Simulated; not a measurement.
{"material": "amorphous Ga₀.₉Hf₀.₁O₁.₁₃N₀.₂₈ on In₂AsP", "family": "amorphous insulators on silicon, germanium and other cubic channels", "design": {"channel": "In2AsP", "host": "Ga", "guest": "Hf", "share": 0.1, "nitrogen": 0.2}, "what": "band alignment of amorphous Ga₀.₉Hf₀.₁O₁.₁₃N₀.₂₈ and In₂AsP(001), as the mean of 10 stacks", "method": "A stack is periodic, with two abrupt interfaces on In₂AsP(001), and has no native oxide, interlayer, hydrogen or fixed charge. Both of the channel's faces end in In. The insulator has just enough extra anions to take the electrons of the faces' cut bonds. The channel is an unstrained, ordered cell of eight atoms, and not a random alloy. The insulator was melted and quenched between the faces by the learned potential PET-MAD, with every mass set to 25 u, under restraints that keep the channel whole, its back bonds free of anions, the anions apart and the film unpolarised. Then r²SCAN relaxed it for up to about eight steps at one k-point, with the channel's inner planes held, and lined up the two sides by the potentials at their atoms. The insulator's edges are medians over 6 cells of the glass alone, which PET-MAD quenched and r²SCAN relaxed. They are from PBE0 with 1/ε∞ of exact exchange, in one snapshot of PET-MAD's zero-point and 300 K vibrations. The channel's edges are HSE06's at r²SCAN's lattice, with the valence edge raised as spin–orbit coupling raises r²SCAN's. The code is our DFT code, but for the channel's lattice and spin–orbit shift and the glass's ε∞, which are VASP's. The optical permittivity is from r²SCAN in VASP.", "check_against_measurements": {"summary": "This method failed its check, against internal photoemission from one group on 12 channels and photoemission from seven groups on silicon. Between channels, a change in the insulator's conduction edge over the channel's valence edge was 0.68 eV off (root mean square), where 0.5 was allowed and predicting no change gives 0.70. A change of insulator was 0.69 eV off for electrons, against 0.64, and 0.87 for holes, against 0.92. Without silica, both were about twice as far off as predicting no change. Against internal photoemission, the conduction edges of insulators other than silica lay 0.5 eV too low on silicon, on average, and 0.5 eV too high on germanium. Barriers for holes were 0.7 eV too high on average, and Al₂O₃'s and HfO₂'s on silicon 0.9 to 2.3 eV too high. Nine of the alloy channels weren't compared, SiGe among them. The channel's gap, which the barrier for electrons subtracts, is unchecked, as are the density, the permittivity and the bonds.", "properties": {}}, "caveats": ["The potential feels no long-range field, and it sets where the ions near the interface end up, and so the interface's dipole. Melting eight pairs again in r²SCAN moved their mean barriers by up to 0.7 eV, and the standard errors leave that out.", "A stack has a gap if r²SCAN gives it over 0.3 eV at its one k-point. The others are averaged in, and the mean is unsound if they are the majority.", "By our own rule, a cell is partly crystallised if its cations' strongest Bragg peak is over half a perfect crystal's. Glassy ones have 0.15 to 0.4 of it, and some lie between.", "The hybrid's gaps of these glasses can miss those of real films by about 2 eV either way. Silica's is 9.9 eV against a measured 8.9 (Afanas'ev and Stesmans, 2000)."], "percent_of_stacks_with_a_gap": 100.0, "channel_gap_ev": 0.743, "values": {"electron_barrier_ev": 1.243, "hole_barrier_ev": 1.94, "insulator_gap_ev": 3.925, "density_g_cm3": 5.482, "optical_permittivity": 3.84}, "standard_errors_of_sampling": {"electron_barrier_ev": 0.062, "hole_barrier_ev": 0.085, "insulator_gap_ev": 0.064, "density_g_cm3": 0.084, "optical_permittivity": 0.051}, "standard_deviation_between_stacks_ev": 0.174, "with_the_glass_edges_from": {"r2scan": {"electron_barrier_ev": 0.63, "hole_barrier_ev": 0.867}, "hse06": {"electron_barrier_ev": 0.978, "hole_barrier_ev": 1.467}, "dielectric_dependent_pbe0_at_rest": {"electron_barrier_ev": 1.339, "hole_barrier_ev": 1.932}}, "partly_crystallised_but_counted_with_the_rest": {"stacks": "0 of 10", "cells_of_the_glass": "0 of 6"}, "definitions": "The barrier for holes is the channel's valence edge less the insulator's, and that for electrons is the insulator's conduction edge less the channel's. By our own rule, the glass's valence edge passes over one filled level for every 20 anions, which in oxides usually puts it 0.2 to 0.7 eV under the highest, and with nitrogen can put it further. Its conduction edge passes over up to as many empty levels that are spread over fewer than ten atoms.", "run_times": ["r²SCAN and HSE06 on the channel's crystal in our DFT code (8 atoms): 118 s on 16 vCPUs (AMD EPYC).", "melt, quench and vibrations of the glass with PET-MAD, 6 runs (123 atoms): 2,699 to 3,093 s each on 4 vCPUs (AMD EPYC).", "r²SCAN relaxation of the glass in our DFT code, 6 runs (123 atoms): 178 to 800 s each on 16 vCPUs (AMD EPYC, Intel Xeon).", "levels of the glass in our DFT code, once with HSE06 and twice with dielectric-dependent PBE0, 6 runs (123 atoms): 485 to 1,873 s each on 16 vCPUs (AMD EPYC, Intel Xeon).", "melt and quench of the insulator on the channel with PET-MAD, 10 runs (277 atoms): 645 to 2,672 s each on 16 vCPUs (AMD EPYC, Intel Xeon).", "r²SCAN relaxation of the stack in our DFT code, 10 runs (277 atoms): 356 to 872 s each on 16 vCPUs (Intel Xeon)."]}